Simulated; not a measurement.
{"formula": "InGaO3", "space_group": "R-3", "property": "point defect", "of": {"defect": "Ga on In's site"}, "method": {"name": "HSE06 supercell at one k-point, with the atoms held where r²SCAN left them after a search in PBEsol, and corrected for its size", "program": "VASP 6.6.1, with our DFT code for the band gap and the permittivities, and pydefect 0.10.1 for the correction", "known_error": "This sort of defect wasn't checked systematically, but donors' levels deeper than 0.1 eV were 0.3 eV from measured ones on average, and anion vacancies' 0.5 eV; it binds localised holes less deeply than our study in r²SCAN, by up to 2 eV in the widest gaps."}, "notes": ["Charges from +2 to −2 were calculated, in a supercell of 80 atoms whose images lie 10.5 Å apart. There, at one mean-value k-point, away from Γ, VASP relaxed 14 defect structures with PBEsol, and then, with r²SCAN, the best at each charge that the defect held. A relaxation stops, often at its first step in the second functional, once it is predicted to gain under 4 meV more in the first or 8 meV in the second, and that gain is counted. One that runs out of steps may have up to 50 meV left. The size correction (after Kumagai and Oba) uses a static permittivity of 12.1 to 16.2 by axis.", "An electron that might trap itself beside it wasn't sought. This Ga has no valence electron left to give once the defect's charge is 0, so at +2 the further holes are on the host's atoms, some of which may have formed a new bond. Only the nearest neighbours are listed, so longer bonds may be left out.", "The remaining notes are on the crystal's structure and ground state.", "The gap of an oxide of Zn, Cd, In or tetravalent Sn in r²SCAN is often half the real one."], "caution": "Some of these results are doubtful; see the notes after them.", "structure": {"cell": {"a": 5.226, "c": 14.113}, "sites": [["In", "6c", 0, 0, 0.1382], ["Ga", "6c", 0, 0, 0.3504], ["O", "18f", 0.0223, 0.3797, 0.9216]], "relaxed_in": "r²SCAN", "starting_structure": "a calculated one from the Alexandria database"}, "values": {"host_band_gap_eV": 3.42, "stable_charges": [2, 1, 0], "transition_levels": [{"charges": "+2/+1", "above_valence_band_eV": 0.01, "below_conduction_band_eV": 3.41}, {"charges": "+1/0", "above_valence_band_eV": 0.52, "below_conduction_band_eV": 2.9}]}, "ground_state": {"method": "r²SCAN", "program": "our DFT code", "energy_above_hull_meV_per_atom": 44, "magnetic_order": "none"}, "notes_on_the_results": {"notes": ["VASP then ran HSE06 on three of the defect's structures and on the perfect cell, with the atoms held. Those are the states that were stable in r²SCAN or might become so, and the hybrid hasn't tested any other charge. The valence-band top is the perfect cell's highest level, moved by r²SCAN's step from its k-point to the true top, and the gap of 3.4 eV is HSE06's by our DFT code.", "As the Fermi level rises through the gap, the defect's charge goes from +2 to +1, then 0. (+2/+1) lies 0.01 eV above the valence-band top and 3.41 eV below the conduction-band bottom. (+1/0) lies 0.52 eV above the valence-band top and 2.90 eV below the conduction-band bottom. No negative state was found to be stable in the gap.", "Counting from the valence-band top, the study from r²SCAN's energies, in the same gap, has (+1/0) at 0.79 eV. That study's energy at a charge of +1 isn't plain r²SCAN's, whose self-interaction tends to spread a carrier. The trapped hole's energy is taken from its orbital, as calculated in the same structure without that carrier.", "At a charge of 0, it has 6 O at 1.96 to 2.17 Å, where In had 6 O at 2.11 to 2.27 Å. At a charge of +1, with one unpaired electron and 87% of the atoms' spin on two O, it has 6 O at 1.92 to 2.22 Å, where In had 6 O at 2.11 to 2.27 Å. At a charge of +2, it has 6 O at 1.94 to 2.14 Å, where In had 6 O at 2.11 to 2.27 Å, and lies 0.3 Å off the site, and one O atom has moved 0.8 Å off its site.", "At a charge of +2, HSE06 leaves a force of 1.3 eV/Å, net of any in the perfect cell, on an atom, so that state might gain up to some tenths of an eV by relaxing. With self-interaction taken out, the study in r²SCAN traps a hole 0.79 eV from the valence-band top, at a charge of +1. Methods can differ by half an eV or more on such a carrier, even on one structure.", "That near the valence-band top, and at so high a charge, (+2/+1) may not lie in the gap at all, given the error of the correction for the cell's size.", "In the study in r²SCAN, the last hole at a charge of +2 is bound hardly more deeply, if at all, than one that traps itself in the perfect crystal, which gains 0.46 eV with its self-interaction avoided. So it may belong or pass to the host, and that charge may not be stable. HSE06 often makes so wide a gap too narrow, by a few tenths of an eV or, in the widest, by over 2 eV, so levels may lie further from one edge or both than is given, and one just inside the true gap may be missed.", "The remaining notes are on the crystal's structure and ground state.", "The crystal lies 44 meV per atom above another structure of this formula, a measured one (COD 4031807) in space group P6_3/mmc."]}, "run_times": {"this_property": ["Our DFT code, r²SCAN single point (10 atoms, 98 k-points): 7 s on 4 vCPUs (AMD EPYC).", "Our DFT code, HSE06 single point with band energies (10 atoms, 98 k-points, bands at 3 k-points): 50 s on 16 vCPUs (AMD EPYC).", "Our DFT code, r²SCAN single point with band energies (10 atoms, 196 k-points, bands at 4 k-points): 9 s on 4 vCPUs (AMD EPYC).", "Our DFT code, r²SCAN DFPT Γ-point phonons, permittivity and Born charges with their ground state (10 atoms, 5×5×5 k-mesh, further k-points of its own for the field's response): 31 s on 16 vCPUs (AMD EPYC).", "pydefect, finite-size charge corrections, 21 runs: 2 to 4 s each on 4 vCPUs, summing to 50 s.", "Its runs, timed or not, include those on the perfect crystal, and the semilocal search for the defect's structures."]}}